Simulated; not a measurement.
{"formula": "Al2Se2S", "space_group": "Imm2", "property": "band gap under pressure", "method": {"name": "r²SCAN+rVV10, from cells of slightly less and more volume with the shape and atoms relaxed, at 0 K", "program": "dft", "known_error": "In our tests of r²SCAN on nine mostly stiff crystals without moments, the gap's dE/d ln V was on average 1.0 eV from the measured one and its dE/dP 7 meV per GPa, though a soft crystal's error per GPa can be many times that."}, "notes": ["The remaining notes are on the crystal's structure and ground state.", "The gap in r²SCAN+rVV10 is typically 20 to 30% too narrow, by our tests."], "values": {"gap_slope_with_pressure_meV_per_GPa": -84.2, "gap_slope_with_log_volume_eV": 2.99, "least_direct_gap_slope_with_log_volume_eV": 2.99, "hydrostatic_bulk_modulus_GPa": 35.5}, "structure": {"cell": {"a": 3.814, "b": 11.353, "c": 5.498}, "sites": [["Al", "4d", 0, 0.1558, 0], ["Se", "4d", 0, 0.3386, 0.2267], ["S", "2a", 0, 0, 0.2333]], "relaxed_in": "r²SCAN+rVV10", "starting_structure": "a calculated one, made by putting other elements into a structure from the Materials Project or the Crystallography Open Database and relaxing it with the learned potential PET-OMat"}, "ground_state": {"method": "r²SCAN+rVV10", "program": "dft", "energy_above_hull_meV_per_atom": 19, "band_gap_eV": 2.61, "magnetic_order": "none"}, "notes_on_the_results": {"notes": ["With 2% less and more volume (steps of 0.02 in ln V), and the shape and atoms relaxed, the pressure changes by +0.75 and −0.67 GPa, which is a bulk modulus of 35.5 GPa. Each 1% of volume changes a by 0.23%, b by 0.26% and c by 0.51%.", "The r²SCAN+rVV10 gap changes by −61 meV when squeezed and by +58 meV when stretched, so dE/d ln V is 2.99 eV and dE/dP is −84.2 meV per GPa.", "The gap stays direct, so the least direct gap has nearly the same slope."]}, "run_times": {"this_property": ["r²SCAN+rVV10 relaxation in a fixed cell, 6 runs (5 atoms, 320 k-points): from 6 s (1 step) to 14 s (5 steps) on 16 vCPUs (AMD EPYC), summing to 62 s.", "r²SCAN+rVV10 single point with band energies, 3 runs (5 atoms): from 7 s (72 k-points, bands at 47 k-points) to 8 s (64 k-points, bands at 45 k-points) on 4 vCPUs (AMD EPYC), summing to 22 s.", "Together these used 18 vCPU-minutes."]}}